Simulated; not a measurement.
{"material": "amorphous Ge₂₈Sb₁₉Se₂₇Te₂₆", "family": "infrared chalcogenide glasses", "design": {"base": "Ge", "second": "Te", "second_percent": 26, "third": "Sb", "third_percent": 19, "fourth": "Se", "fourth_percent": 27}, "nominal_atomic_percent": {"Ge": 28.0, "Sb": 19.0, "Se": 27.0, "Te": 26.0}, "method": "One cell of this glass, which learned potentials quenched from the melt and DFT then relaxed. One cell's values scatter about the glass's. The melts were cooled under a load, which was chosen to bring six trial glasses near their measured densities. So fast a quench leaves more disorder than a real glass has, and the composition may really crystallise or unmix. VASP then calculated the cells in r²SCAN+rVV10 at one k-point, without spin. A cell counts as relaxed if no force is over 0.15 eV/Å. A learned potential proposes how the ions follow a strain or a field, and directions in which it slides are pinned. That can leave one cell's modulus a fifth too high. The moduli are Voigt's averages, an upper bound. Neighbours are counted within 0.4 Å of the sum of their covalent radii but not across four-membered rings, and their means are over the atoms. The mean bond length averages each kind of bond's median. The formation energy is from the elements' crystals and molecules, whose runs had their own cutoff and k-meshes, with no correction. The electrons' responses are plain r²SCAN's. The spectrum is of independent electrons on a finer mesh, with the empty bands raised by HSE06's shift. Tauc's line is fitted where α is 100,000 to 400,000 per cm. The index is at 1550 nm, from that spectrum alone. The index leaves out the defects' absorption, below the Tauc gap or under 0.25 eV in r²SCAN. A nearly gapless cell's index can be a fifth from the others'.", "check_against_measurements": {"summary": "Against measurements on chalcogenide films and glasses, this method's mean error, and its root-mean-square error in a change, were: density 3% low and 4% (32 cases, and 1 with no value); Young's modulus 14% low and 20% (32 cases); index 7% high and 11% (18 cases); dielectric constant κ 4% high and 24% (8 cases, and 2 with no value); Tauc gap 22% low and 29% (27 cases). Over amorphous materials of all sorts, they were 1% high and 2% for 50 bond lengths, and 1% high and 13% for 53 coordination numbers. Between like materials the Tauc gap did no better than predicting no change. There were too few cases to judge dielectric constant κ. No formation energy or thermal conductivity was compared.", "properties": {"density": {"bar": "met", "least_change_taken_as_resolved": "10%"}, "Young's modulus": {"bar": "missed, with an error in a change of 20%, against a bar of 13% and 44% for predicting no change", "least_change_taken_as_resolved": "22%"}, "refractive index": {"bar": "missed, with an error in a change of 11%, against a bar of 3.5% and 22% for predicting no change", "least_change_taken_as_resolved": "13%"}, "mean bond length": {"bar": "missed, with an error in a change of 2.7% among films, against a bar of 2% and 22% for predicting no change", "least_change_taken_as_resolved": "4%"}, "mean coordination number": {"bar": "missed, with an error in a change of 13% (15% among films), against a bar of 10% and 69% for predicting no change", "least_change_taken_as_resolved": "17%"}}, "failed": {"Tauc gap, between like materials": "an error in a change of 29%, against a bar of 9% and 24% for predicting no change"}}, "atoms_in_the_cell": {"Ge": 29, "Sb": 20, "Se": 28, "Te": 27}, "density_g_per_cm3": 5.289, "youngs_modulus_gpa": 19.745, "mean_coordination": 2.846, "mean_bond_length_angstrom": 2.682, "formation_energy_ev_per_atom": -0.044, "static_dielectric_constant": 28.926, "refractive_index": 4.099, "tauc_gap_ev": 0.841, "bulk_modulus_gpa": 16.84, "shear_modulus_gpa": 7.568, "electronic_dielectric_constant": 13.776, "hse06_gap_between_levels_at_gamma_ev": 0.897, "failures": [], "structure_from_the_learned_potential": {"cubic_cell_side_angstrom": 14.572, "positions_angstrom": {"Ge": [[8.451, 13.239, 7.085], [2.459, 3.331, 4.178], [5.654, 3.597, 11.653], [1.489, 4.666, 7.229], [0.999, 13.795, 11.654], [13.61, 2.323, 9.485], [4.136, 3.61, 0.4], [4.84, 13.046, 4.042], [6.435, 6.949, 12.591], [9.773, 12.911, 1.476], [4.403, 4.902, 4.191], [11.214, 7.904, 9.171], [12.596, 14.496, 13.14], [8.86, 2.418, 10.703], [2.862, 1.79, 10.012], [13.451, 14.279, 6.129], [0.517, 2.129, 0.805], [7.244, 4.687, 8.25], [13.931, 5.257, 2.829], [4.196, 7.103, 5.336], [7.499, 10.896, 3.893], [7.895, 14.082, 12.658], [6.705, 11.871, 1.671], [5.493, 12.004, 6.264], [10.737, 4.204, 8.294], [14.56, 8.567, 14.423], [13.272, 13.944, 3.636], [9.854, 5.198, 13.284], [7.025, 11.579, 9.841]], "Sb": [[11.255, 11.588, 7.499], [14.119, 12.106, 7.514], [11.855, 8.454, 2.367], [3.192, 7.67, 1.173], [11.559, 2.517, 1.272], [7.459, 10.654, 13.956], [1.025, 12.599, 3.142], [0.078, 10.62, 5.079], [6.926, 7.732, 2.31], [3.536, 9.718, 12.165], [11.862, 8.167, 12.205], [7.854, 3.427, 1.803], [11.109, 11.623, 10.388], [13.58, 7.438, 6.047], [14.19, 6.476, 12.767], [12.026, 3.092, 6.121], [3.7, 6.449, 9.851], [6.92, 0.209, 3.995], [3.798, 12.93, 9.476], [7.948, 6.88, 4.898]], "Se": [[0.133, 13.237, 13.785], [4.339, 12.139, 1.892], [2.952, 0.547, 12.034], [3.536, 3.459, 6.483], [5.037, 2.633, 9.576], [5.046, 5.598, 1.765], [9.565, 12.274, 13.609], [13.593, 2.195, 13.514], [1.918, 9.998, 14.398], [2.458, 0.276, 8.242], [8.655, 2.591, 8.182], [7.487, 14.214, 1.363], [12.977, 9.573, 10.294], [13.75, 14.542, 10.31], [7.629, 4.709, 10.925], [7.455, 10.915, 7.228], [9.424, 2.832, 14.079], [8.804, 12.973, 4.503], [5.113, 8.622, 14.09], [1.716, 11.764, 10.611], [4.371, 5.426, 12.536], [11.735, 14.438, 1.035], [9.309, 6.071, 7.871], [1.918, 7.918, 11.059], [6.14, 7.779, 6.515], [0.86, 5.647, 4.835], [11.135, 9.03, 6.978], [6.034, 14.237, 6.997]], "Te": [[2.456, 7.394, 7.308], [3.475, 10.962, 7.524], [3.947, 9.056, 3.577], [9.175, 9.63, 2.138], [2.321, 0.238, 0.843], [9.042, 5.969, 1.555], [5.698, 12.409, 12.611], [9.791, 2.289, 3.521], [4.172, 1.772, 2.441], [5.777, 8.344, 10.288], [11.593, 6.287, 4.394], [8.71, 13.734, 10.056], [6.877, 4.206, 4.808], [12.477, 10.12, 14.219], [12.215, 5.713, 0.103], [11.142, 0.558, 7.014], [5.917, 1.899, 13.504], [13.207, 6.024, 8.475], [12.11, 10.879, 3.872], [8.974, 9.775, 10.546], [2.595, 14.031, 4.934], [0.227, 7.912, 2.395], [1.481, 4.511, 0.833], [1.242, 3.753, 10.332], [11.237, 3.845, 10.926], [0.067, 2.039, 6.87], [13.948, 2.013, 3.2]]}}, "structure_relaxed_by_dft": {"cubic_cell_side_angstrom": 14.739, "positions_angstrom": {"Ge": [[8.672, 13.383, 7.124], [2.544, 3.325, 4.263], [5.659, 3.669, 11.869], [1.549, 4.709, 7.251], [1.071, 14.047, 11.836], [13.895, 2.454, 9.713], [4.145, 3.594, 0.397], [4.875, 13.169, 4.065], [6.432, 6.972, 12.805], [9.889, 13.062, 1.416], [4.456, 4.977, 4.13], [11.356, 7.901, 9.263], [12.777, 0.033, 13.25], [8.652, 2.35, 10.855], [2.935, 1.857, 10.127], [13.628, 14.47, 6.171], [0.526, 2.201, 0.871], [7.199, 4.797, 8.421], [14.125, 5.35, 2.763], [4.204, 7.169, 5.344], [7.554, 11.012, 3.938], [7.942, 14.212, 12.722], [6.741, 11.993, 1.701], [5.655, 12.137, 6.35], [10.542, 4.043, 8.488], [14.735, 8.711, 14.576], [13.408, 14.123, 3.671], [9.949, 5.176, 13.338], [7.281, 11.646, 9.916]], "Sb": [[11.34, 11.603, 7.517], [14.191, 12.214, 7.544], [11.944, 8.525, 2.473], [3.237, 7.759, 1.158], [11.677, 2.538, 1.327], [7.513, 10.803, 14.101], [0.976, 12.717, 3.217], [0.088, 10.743, 5.146], [7.084, 7.791, 2.244], [3.623, 9.838, 12.319], [12.062, 8.209, 12.351], [7.974, 3.485, 1.802], [11.364, 11.628, 10.424], [13.725, 7.418, 6.069], [14.383, 6.54, 12.991], [12.196, 3.301, 6.434], [3.784, 6.608, 9.932], [7.017, 0.152, 4.066], [3.88, 13.176, 9.662], [7.996, 7.051, 4.922]], "Se": [[0.147, 13.507, 13.955], [4.353, 12.303, 1.888], [2.991, 0.671, 12.195], [3.641, 3.52, 6.546], [5.138, 2.66, 9.768], [5.11, 5.648, 1.72], [9.593, 12.398, 13.709], [13.797, 2.305, 13.722], [1.969, 10.074, 14.641], [2.554, 0.335, 8.365], [8.528, 2.574, 8.294], [7.585, 14.303, 1.393], [13.155, 9.552, 10.305], [14.053, 0.056, 10.444], [7.635, 4.788, 11.084], [7.67, 11.08, 7.385], [9.528, 2.855, 14.278], [8.887, 13.05, 4.489], [5.166, 8.747, 14.302], [1.82, 12.004, 10.824], [4.327, 5.508, 12.701], [11.809, 14.664, 0.978], [9.334, 6.061, 8.032], [1.982, 8.024, 11.191], [6.148, 7.883, 6.53], [0.861, 5.731, 4.874], [11.194, 9.036, 7.059], [6.23, 14.432, 6.927]], "Te": [[2.521, 7.475, 7.38], [3.645, 11.143, 7.732], [3.989, 9.135, 3.564], [9.237, 9.798, 2.099], [2.304, 0.289, 0.875], [9.189, 6.006, 1.533], [5.694, 12.631, 12.85], [9.889, 2.342, 3.558], [4.211, 1.779, 2.47], [5.831, 8.511, 10.546], [11.713, 6.309, 4.397], [8.9, 13.83, 10.149], [6.956, 4.375, 4.806], [12.661, 10.253, 14.245], [12.285, 5.843, 0.058], [11.237, 0.66, 6.885], [5.971, 1.961, 13.733], [13.353, 5.894, 8.418], [12.288, 10.952, 3.916], [9.216, 9.796, 10.607], [2.621, 14.108, 4.988], [0.161, 8.002, 2.393], [1.473, 4.624, 0.93], [1.402, 3.891, 10.46], [11.146, 3.578, 11.105], [0.048, 2.09, 7.059], [14.087, 2.009, 3.254]]}}, "run_times": ["melt and quench on a learned NEP in LAMMPS, and an anneal on PET-MAD-S 1.6, 6 runs (96 to 104 atoms): 789 to 1,044 s each on 4 vCPUs (AMD EPYC).", "r²SCAN+rVV10 relaxation in VASP, 6 runs (96 to 104 atoms): 746 to 2,915 s each on 16 vCPUs (AMD EPYC, Intel Xeon).", "r²SCAN response to a field in VASP, 3 runs (96 to 104 atoms): 1,631 to 5,973 s each on 16 vCPUs (AMD EPYC, Intel Xeon).", "r²SCAN+rVV10 force constants in VASP, 2 runs (96 to 104 atoms): 694 to 702 s each on 16 vCPUs (AMD EPYC, Intel Xeon).", "r²SCAN+rVV10 elastic constants in VASP, 6 runs (96 to 104 atoms): 692 to 1,497 s each on 16 vCPUs (AMD EPYC, Intel Xeon).", "HSE06 levels in VASP, 4 runs (96 to 104 atoms): 147 to 268 s each on 16 vCPUs (AMD EPYC, Intel Xeon).", "r²SCAN optical spectrum in VASP, 4 runs (96 to 104 atoms): 448 to 1,194 s each on 16 vCPUs (AMD EPYC, Intel Xeon).", "r²SCAN response to a field in VASP, with no result: 57 s on 16 vCPUs (Intel Xeon)."]}